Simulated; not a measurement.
{"formula": "Ag2In2TeSe3", "space_group": "C2", "property": "piezoelectric response", "method": {"name": "r²SCAN+rVV10, from the Berry phases and stresses of strained cells, the Born charges and the vibrations at Γ, at 0 K, with the response to a field in r²SCAN", "program": "dft", "known_error": "In our tests of r²SCAN on three crystals like wurtzite, d₃₃ was 2 to 20% from the measured one, and a soft crystal's coefficients, or those whose electrons' and atoms' parts largely cancel, can be much further off."}, "notes": ["The coefficients are the independent ones of one domain, in Voigt's notation, with x along a and y in the plane of a and b. e is for a held strain, and d for a free crystal.", "The values leave out spin–orbit coupling.", "The remaining notes are on the crystal's structure and ground state.", "The ground state's two gaps alone don't show whether spin–orbit coupling has inverted the bands.", "r²SCAN+rVV10 puts Cu's and Ag's filled d levels too high, so such a compound's gap is typically 0.6 to 1.1 eV too narrow, and can close."], "caution": "Some of these results are doubtful; see the notes after them.", "values": {"largest_longitudinal_e_C_per_m2": null, "largest_longitudinal_d_pC_per_N": null, "largest_shear_d_pC_per_N": null, "size_of_hydrostatic_d_pC_per_N": null, "largest_longitudinal_g_mV_m_per_N": null, "largest_thickness_coupling_k2_percent": null, "largest_shear_thickness_coupling_k2_percent": null, "largest_clamped_film_e31f_C_per_m2": null, "largest_harvesting_figure_GPa": null, "e_C_per_m2": null, "d_pC_per_N": null}, "structure": {"cell": {"a": 13.484, "b": 6.166, "c": 6.246, "beta": 116.81}, "sites": [["Ag", "4c", 0.1333, 0, 0.8681], ["In", "4c", 0.1271, 0.5199, 0.3845], ["Te", "2a", 0, 0.2527, 0], ["Se", "2b", 0, 0.7606, 0.5], ["Se", "4c", 0.2506, 0.2661, 0.741]], "relaxed_in": "r²SCAN+rVV10", "starting_structure": "a calculated one from the Open Quantum Materials Database"}, "ground_state": {"method": "r²SCAN+rVV10", "program": "dft", "energy_above_hull_meV_per_atom": 8, "magnetic_order": "none"}, "notes_on_the_results": {"notes": ["The numbers that follow are only as calculated, and are too unsure to count as results. The response to a field didn't converge with the k-points. The DFT code puts the error of ε∞ at 2.5.", "Piezoelectric stress coefficients, with x along a and y in the plane of a and b: e₁₄ = −0.03, e₁₆ = 0.17, e₂₁ = 0.23, e₂₂ = 0.04, e₂₃ = −0.16, e₂₅ = −0.13, e₃₄ = −0.18 and e₃₆ = −0.15 C/m². Strain coefficients, for a free crystal, as calculated but too unsure to count: d₁₄ = −1.1, d₁₆ = 9.2, d₂₁ = 5.6, d₂₂ = 1.3, d₂₃ = −6.2, d₂₅ = −6.7, d₃₄ = −10.1 and d₃₆ = −8.5 pC/N.", "Elastic constants, with the atoms free and no field: C₁₁ = 67.8, C₁₂ = 45.3, C₁₃ = 40.2, C₂₂ = 60.2, C₂₃ = 46.4, C₃₃ = 67.8, C₄₄ = 18.0, C₅₅ = 11.1, C₆₆ = 18.6, C₁₅ = −6.0, C₂₅ = 0.2, C₃₅ = 4.1 and C₄₆ = −0.8 GPa.", "The longitudinal e is largest in size along (x, y, z) = (−0.77, 0.60, 0.21), at +0.26 C/m². Of that, −0.69 comes from the electrons with the atoms held, and +0.95 from the atoms' shifts.", "A plate's most nearly longitudinal thickness vibration has a coupling k² of up to 0.9%, with the plate's normal along (x, y, z) = (−0.77, 0.61, 0.20). Along it, the static permittivity with the cell held is 11.6, and the stiffness against stretching is 76 GPa. A shear thickness vibration's k² is up to 3.3%, with the normal along (x, y, z) = (−0.35, 0.70, 0.62).", "In a film that its substrate holds in the plane, the transverse coefficient e₃₁,f, which is the charge on its faces for a stretch in the plane, is up to 0.28 C/m² in size, with the film's normal along (x, y, z) = (0.26, 0.57, 0.78). The harvesting figure e₃₁,f²/ε is up to 0.7 GPa, with the normal along (x, y, z) = (0.26, 0.57, 0.78), where the film's relative permittivity is 11.7.", "In size, the largest longitudinal d is 6.8 pC/N, along (x, y, z) = (0.20, 0.56, 0.81). The largest voltage coefficient g of a plate with electrodes on its faces, which is d over the free crystal's permittivity, both along its normal, is 64.8 mV m/N, along (x, y, z) = (0.19, 0.56, 0.81). The largest shear coefficient of any cut is 14.5 pC/N in size, with the field along (x, y, z) = (−0.53, 0.00, 0.85), and the shear in the plane normal to the field. The hydrostatic coefficient, which is the polarisation that an equal pressure on all sides gives, is 0.7 pC/N in size. For a field along the polar axis, in whichever sense gives the larger result, the least of the three principal strain coefficients is −6.5 pC/N.", "The electrons' and the atoms' parts largely cancel, so e and the figures that follow from it are rough."]}, "run_times": {"this_property": ["r²SCAN+rVV10 finite-difference Γ-point phonons with their ground state (8 atoms, 180 k-points): 6.0 min on 16 vCPUs (AMD EPYC).", "r²SCAN DFPT permittivity and Born charges with their ground state (8 atoms, 180 k-points, 1,280-point k-mesh for the field's response in a reduced basis): 7.2 min on 16 vCPUs (AMD EPYC).", "r²SCAN DFPT permittivity and Born charges with their ground state (8 atoms, 720 k-points, 3,456-point k-mesh for the field's response in a reduced basis): 95 min on 32 vCPUs (Intel Xeon).", "r²SCAN+rVV10 single point with Berry-phase polarisation, 9 runs (8 atoms, 8×8×8 k-mesh): 50 s to 2.1 min each on 16 vCPUs, summing to 12 min.", "Together these used 57 vCPU-hours."]}}